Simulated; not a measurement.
{"formula": "ScHf2Ag", "space_group": "Pmma", "property": "relaxed structure and formation energy", "method": {"name": "r²SCAN", "program": "dft", "known_error": "On alloys and other crystals with few anions or none in our tests, it missed measured formation enthalpies by 0.05 eV per atom and volumes by 1.5% on average. Its competing phases and elements may have used any of our builds. Put on one zero, their energies agreed within 0.13 meV per atom in nine of ten, but about one magnetic run in fifty ended in another state."}, "notes": ["A learned potential took the relaxation's first steps, and DFT finished it. No distortion of lower symmetry was looked for, except any that an order of spins or orbitals brings, so the crystal may be unstable against one.", "The values with spin–orbit coupling rest on a further run, with no atom moved. All the others leave it out.", "The hull is built from a list of measured and predicted phases of these elements, in the same method. Most of those were relaxed by a learned potential and then loosely by DFT, which in a few left the potential's cell as it was.", "In our tests the cohesive energies of 22 transition metals missed by 0.4 eV per atom on average, and a compound carries its elements' errors in proportion.", "The states at the Fermi level are averaged over about 0.1 eV.", "A label such as Hf1 counts that element's sites, in the structure's order.", "The formation energy is relative to hcp Sc (ferromagnetic in r²SCAN, unlike the real metal; the moments lower that metal by about 40 meV per Sc atom), hcp Hf and fcc Ag.", "Our list of phases has no other structure of this formula, so none was compared."], "values": {"formation_energy_eV_per_atom": -0.09, "energy_above_hull_meV_per_atom": 43, "cohesive_energy_eV_per_atom": 5.0, "band_gap_eV": 0.0, "states_at_fermi_level_per_eV_per_atom": 0.7, "unenhanced_sommerfeld_coefficient_mJ_per_K2_per_mol_of_atoms": 1.64, "density_g_per_cm3": 9.99, "volume_Å3_per_atom": 21.18, "magnetic_order": "none", "formation_energy_with_spin_orbit_eV_per_atom": -0.092, "band_gap_with_spin_orbit_eV": 0.0, "states_at_fermi_level_with_spin_orbit_per_eV_per_atom": 0.7, "dimensions_of_bonding": 3, "is_polar": false, "nearest_neighbours_Å": {"Sc–Ag": 2.97, "Hf–Ag": 2.98, "Hf–Hf": 3.09}, "neighbours": {"Sc": "6 Ag (2 at 2.97 and 4 at 3.01 Å), 4 Hf (2 at 3.20 and 2 at 3.27 Å) and 2 Sc at 3.22 Å [anticuboctahedron]", "Hf1": "2 Ag at 2.98 Å, 8 Hf (4 at 3.09, 2 at 3.15 and 2 at 3.22 Å) and 2 Sc at 3.20 Å [anticuboctahedron]", "Hf2": "10 Hf at 3.09 to 3.22 Å and 2 Sc at 3.27 Å [anticuboctahedron]", "Ag": "6 Sc (2 at 2.97 and 4 at 3.01 Å), 2 Hf at 2.98 Å and 4 Ag (2 at 3.19 and 2 at 3.22 Å) [anticuboctahedron]"}, "lowest_mixture_of_other_formulas": [{"formula": "ScAg", "space_group": "Pm-3m", "share_of_atoms": 0.5, "formation_energy_eV_per_atom": -0.266, "structure_is_from": "the Materials Project"}, {"formula": "Hf", "share_of_atoms": 0.5}], "energy_above_that_mixture_meV_per_atom": 43}, "structure": {"cell": {"a": 4.988, "b": 3.218, "c": 10.553}, "sites": [["Sc", "2e", 0.25, 0, 0.142], ["Hf", "2e", 0.25, 0, 0.6685], ["Hf", "2f", 0.25, 0.5, 0.4117], ["Ag", "2f", 0.25, 0.5, 0.906]], "relaxed_in": "r²SCAN", "before_relaxation": {"source": "a calculated one from the Alexandria database", "space_group": "Pmma", "cell": {"a": 5.022, "b": 3.214, "c": 10.602}, "sites": [["Sc", "2e", 0.25, 0, 0.1453], ["Hf", "2e", 0.25, 0, 0.6671], ["Hf", "2f", 0.25, 0.5, 0.4118], ["Ag", "2f", 0.25, 0.5, 0.9065]]}}, "notes_on_the_results": {"notes": ["No lower state came from starting with parallel or opposed spins."]}, "run_times": {"relaxation_and_ground_state": ["The learned potential PET-MAD, first guess at the structure, which DFT may not use (8 atoms): 10 s on 4 vCPUs (AMD EPYC).", "r²SCAN single point, 9 runs (8 atoms): from 15 s (216 k-points, light settings) to 44 s (216 k-points, spin-polarised, light settings) on 4 vCPUs (Intel Xeon), summing to 3.8 min.", "r²SCAN single point, 4 runs (16 atoms, spin-polarised, light settings): from 16 s to 17 s (both of those: 108 k-points) on 16 vCPUs (AMD EPYC), summing to 66 s.", "r²SCAN relaxation (8 atoms, 240 k-points, 5 steps): 11 s on 16 vCPUs (AMD EPYC).", "r²SCAN single point with band energies (8 atoms, 270 k-points, bands at 242 k-points): 11 s on 16 vCPUs (AMD EPYC).", "r²SCAN single point with density of states (8 atoms, 120 k-points, 960-point k-mesh for the density of states): 25 s on 4 vCPUs (AMD EPYC).", "r²SCAN+SOC single point with density of states (8 atoms, 120 k-points, 960-point k-mesh for the density of states): 47 s on 16 vCPUs (AMD EPYC).", "Together these used 54 vCPU-minutes."]}}